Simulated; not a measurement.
{"formula": "YB2", "space_group": "P6/mmm", "property": "phonon spectrum", "method": {"name": "harmonic phonons by finite displacements in r²SCAN", "program": "The DFT code for the forces and phonopy 4.13 for the interpolation, with our own scripts for the force constants and sums", "known_error": "In our tests on crystals that r²SCAN makes metals without moments, the entropy at 298 K was typically 2% from the measured one and at worst 13% too low (13 crystals), the highest optical frequency at Γ, without any longitudinal shift, typically 4% and at worst 14% (14), and the zone's boundary wasn't tested."}, "notes": ["The force constants are from frozen waves at 12 distinct wavevectors, on a superlattice that is at least 13 Å across.", "The electrons are smeared by 0.15 eV, which weakens any anomaly that comes from the Fermi surface.", "The sums over the modes are given whether or not the crystal survives to each temperature, and leave out anharmonicity, thermal expansion and the electrons' part.", "The k-points can move a metal's low modes far: in our tests a denser mesh raised one by half in one metal, and made a large imaginary one real in another.", "An instability that the Fermi surface causes between the calculated wavevectors could be missed, as could a weak one to a uniform strain.", "The Debye temperature is that of a Debye spectrum with the same mean frequency, and can lie far from the usual one, which rests on the sound waves.", "The dispersion's lines are in the reciprocal axes of the conventional cell, and run from Γ up to the wave that doubles the primitive cell. A point with * is interpolated, which is least sure for the lowest branches, and can make a real mode imaginary."], "values": {"has_imaginary_modes": false, "highest_frequency_cm-1": 683, "optical_frequencies_at_gamma_cm-1": [351, 351, 360, 592, 613, 613], "frequencies_at_zone_boundary_cm-1": {"L": [148, 186, 237, 460, 476, 485, 524, 541, 667], "M": [174, 182, 224, 475, 481, 506, 520, 528, 683], "A": [175, 175, 225, 312, 312, 434, 564, 651, 651]}, "dispersion_cm-1": {"(ζ, 0, 0)": {"ζ = 0": [0, 0, 0, 351, 351, 360, 592, 613, 613], "ζ = 1/8*": [77, 81, 114, 361, 368, 378, 583, 615, 632], "ζ = 1/4": [136, 139, 188, 387, 410, 440, 562, 601, 662], "ζ = 3/8*": [166, 170, 218, 442, 453, 490, 541, 557, 679], "ζ = 1/2": [174, 182, 224, 475, 481, 506, 520, 528, 683]}, "(ζ, ζ, 0)": {"ζ = 0": [0, 0, 0, 351, 351, 360, 592, 613, 613], "ζ = 1/6*": [139, 151, 205, 403, 435, 453, 553, 597, 658], "ζ = 1/4": [165, 174, 215, 467, 489, 496, 525, 548, 649], "ζ = 1/3*": [180, 189, 189, 502, 502, 504, 515, 515, 638], "ζ = 1/2": [174, 182, 224, 475, 481, 506, 520, 528, 683]}, "(0, 0, ζ)": {"ζ = 0": [0, 0, 0, 351, 351, 360, 592, 613, 613], "ζ = 1/8*": [61, 61, 86, 346, 346, 371, 589, 615, 615], "ζ = 1/4": [117, 117, 158, 335, 335, 398, 580, 625, 625], "ζ = 3/8*": [158, 158, 207, 320, 320, 424, 569, 643, 643], "ζ = 1/2": [175, 175, 225, 312, 312, 434, 564, 651, 651]}}, "density_of_states": {"bin_width_cm-1": 40, "percent_of_modes": [0, 0, 1, 7, 17, 9, 0, 0, 1, 4, 6, 12, 12, 14, 4, 3, 10, 0]}, "mean_frequency_cm-1": 405, "mean_frequency_by_element_cm-1": {"Y": 187, "B": 513}, "debye_temperature_of_the_mean_frequency_K": 776, "widest_gap_cm-1": 75, "branch_groups": [{"branches": 3, "range_cm-1": [0, 237], "kinetic_energy_percent": {"Y": 96}}, {"branches": 6, "range_cm-1": [312, 683], "kinetic_energy_percent": {"B": 98}}], "zero_point_energy_meV_per_atom": 75.3, "vibrational_free_energy_meV_per_atom": {"50 K": 75, "100 K": 74, "200 K": 68, "298 K": 56, "600 K": -17, "1000 K": -168}, "vibrational_entropy_J_per_K_mol_atoms": {"50 K": 0.4, "100 K": 2.8, "200 K": 9.2, "298 K": 15.4, "600 K": 29.9, "1000 K": 42.0}, "isochoric_heat_capacity_J_per_K_mol_atoms": {"50 K": 1.5, "100 K": 5.7, "200 K": 13.3, "298 K": 17.9, "600 K": 22.8, "1000 K": 24.1}, "isochoric_specific_heat_at_298_K_J_per_g_K": 0.487, "mean_on_site_force_constant_N_per_m": {"Y": 201, "B": 174}, "rms_displacement_along_one_axis_at_298_K_Å": {"Y": 0.055, "B": 0.067}, "rms_displacement_along_one_axis_at_0_K_Å": {"Y": 0.033, "B": 0.057}, "rms_displacement_by_axis_at_298_K_Å": {"Y": {"c": 0.058, "perpendicular to c": 0.053}, "B": {"c": 0.068, "perpendicular to c": 0.066}}}, "structure": {"cell": {"a": 3.299, "c": 3.866}, "sites": [["Y", "1a", 0, 0, 0], ["B", "2d", "1/3", "2/3", 0.5]], "relaxed_in": "r²SCAN", "starting_structure": "a measured one from the Crystallography Open Database"}, "ground_state": {"method": "r²SCAN", "program": "dft", "energy_above_hull_meV_per_atom": 0, "magnetic_order": "none"}, "notes_on_the_results": {"notes": ["The zone's boundary is listed only where a wave doubles the cell. The softest mode there has 95% of its kinetic energy on Y, and moves the atoms mostly along c. Y moves furthest."]}, "run_times": {"this_property": ["r²SCAN single point (3 atoms, 6,400 k-points): 6 s on 4 vCPUs (AMD EPYC).", "r²SCAN single point, 26 runs: from 10 s (3 atoms, 6,400 k-points) to 68 s (12 atoms, 1,600 k-points) on 16 vCPUs, summing to 19 min.", "phonopy, phonon spectrum and thermal properties from given force constants (3 atoms): 2 s on 4 vCPUs (AMD EPYC).", "phonopy, phonon density of states from given force constants (3 atoms): 1 s on 4 vCPUs (AMD EPYC).", "phonopy, phonon dispersion from given force constants (3 atoms): 2 s on 4 vCPUs (AMD EPYC).", "Together these used 5.1 vCPU-hours."]}}